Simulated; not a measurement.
{"formula": "Y2S3", "space_group": "Pnma", "property": "point defect", "of": {"defect": "Hf on Y's site", "site": ["Y", "4c", 0.0099, 0.25, 0.1869]}, "method": {"name": "r²SCAN supercell at one k-point, searched from several starting structures in PBEsol, corrected for its size, and set against HSE06's band edges", "program": "VASP 6.6.1, with our DFT code for the band edges and the permittivity, and pydefect 0.10.1 for the correction"}, "notes": ["Charges from +1 to −1 were calculated, in a supercell of 60 atoms whose images lie 10.5 Å apart. There, at one mean-value k-point, away from Γ, VASP relaxed eleven defect structures with PBEsol, and then, with r²SCAN, the best at each charge that the defect held. A relaxation stops, often at its first step in the second functional, once it is predicted to gain under 4 meV more in the first or 8 meV in the second, and that gain is counted. One that runs out of steps may have up to 50 meV left. The size correction (after Kumagai and Oba) uses a static permittivity of 16.5 to 18.2 by axis. Of two sites it is on the one that is lowest at a charge of +1, by 0.30 eV in PBEsol. Its other charges were started only there, and on another site its levels may differ.", "Only the nearest neighbours are listed, so longer bonds may be left out.", "Spin–orbit coupling is left out, though it is strong in the 5d shell of Hf, so any level or spin that involves that shell is less sure.", "The remaining notes are on the crystal's structure and ground state.", "A real form can lie above another if it is made at high pressure or temperature. DFT can also misrank two forms, as r²SCAN puts rutile above anatase, and hcp Co above bcc."], "caution": "Some of these results are doubtful; see the notes after them.", "structure": {"cell": {"a": 10.638, "b": 3.872, "c": 10.512}, "sites": [["Y", "4c", 0.0099, 0.25, 0.1869], ["Y", "4c", 0.1916, 0.25, 0.5046], ["S", "4c", 0.1188, 0.25, 0.9445], ["S", "4c", 0.273, 0.25, 0.1949], ["S", "4c", 0.4535, 0.25, 0.8729]], "relaxed_in": "r²SCAN", "starting_structure": "a calculated one from the Materials Project"}, "values": {"host_band_gap_eV": 1.45, "stable_charges": [1, 0], "transition_levels": [{"charges": "+1/0", "above_valence_band_eV": 1.43, "below_conduction_band_eV": 0.02, "kind": "shallow donor"}], "formation_energy_with_fermi_level_at_valence_band_top_eV": {"+1": -1.35, "0": 0.08}, "formation_energy_with_fermi_level_in_mid_gap_eV": -0.63, "growth_for_these_energies": {"favours_the_defect": "most", "chemical_potentials_from_elements_at_0_K_eV": {"Hf": -1.26, "Y": -2.81}, "in_equilibrium_with": ["solid HfS from the Materials Project", "solid YHf₄S₈ (structure by analogy)"]}}, "ground_state": {"method": "r²SCAN", "program": "our DFT code", "energy_above_hull_meV_per_atom": 17, "magnetic_order": "none"}, "notes_on_the_results": {"notes": ["Aligned by the mean electrostatic potential, HSE06's valence-band top lies 0.37 eV below r²SCAN's, and its conduction-band bottom 0.08 eV above r²SCAN's, whose gap is 1.00 eV with the supercell's settings. Unless it is said below, a deep level stays put while those edges move, so its depth changes by that edge's shift.", "The level (+1/0) is shallow: no deeper state of its electron was found by a search that began in PBEsol, and a hydrogen-like model with a calculated band mass of 0.47 free-electron masses binds it by roughly 0.022 eV.", "At a charge of +1, it has 7 S at 2.60 to 2.72 Å, where Y had 7 S at 2.74 to 2.81 Å.", "Where Hf has a partly filled d or f shell, its levels are less sure, since r²SCAN misplaces such a shell. At a charge of −1 the extra electrons spread widely from each of the search's usual starting structures that settled in PBEsol, whose conduction band lies too low. So four distorted starting structures were relaxed again at a k-point where that band lies 0.82 eV higher. None gave a settled structure with those electrons localised in the gap. A DX centre isn't ruled out.", "With the Fermi level less than 1.35 eV above the valence-band top its energy is below zero, so it would form until it had pushed the Fermi level back.", "The remaining notes are on the crystal's structure and ground state.", "The crystal lies 17 meV per atom above another structure of this formula, one built by analogy with a form of Tm₂S₃, in space group Ia-3.", "Another structure of this formula, a measured one (COD 4030479) in space group P2_1/m, lies 7 meV per atom below the crystal.", "At its size, the gap in r²SCAN is typically 20 to 40% too narrow, by our tests, and can be under half the real one."], "on_the_method": {"known_error": "Twenty donors' levels were 0.15 eV from measured ones on average, but the seven deeper than 0.1 eV were 0.4 off and the worst 1.4; formation energies were 0.5 eV off for Schottky and Frenkel pairs, nearly all in halides, and a like calculation of neutral oxygen vacancies was 0.8 eV off."}}, "run_times": {"this_property": ["Our DFT code, r²SCAN single point (20 atoms, 24 k-points): 11 s on 4 vCPUs (Intel Xeon).", "Our DFT code, HSE06 single point (20 atoms, 32 k-points): 57 s on 32 vCPUs (Intel Xeon).", "Our DFT code, r²SCAN single point with band energies (20 atoms, 48 k-points, bands at 4 k-points): 18 s on 4 vCPUs (Intel Xeon).", "Our DFT code, r²SCAN DFPT Γ-point phonons, permittivity and Born charges with their ground state (20 atoms, 72 k-points, further k-points of its own for the field's response): 2.7 min on 16 vCPUs (AMD EPYC).", "pydefect, finite-size charge corrections, 10 runs: 2 to 3 s each on 4 vCPUs, summing to 23 s.", "Its runs, timed or not, include those on the perfect crystal, and any on an element, but not those behind its hull of competing phases."]}}